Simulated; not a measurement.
{"material": "amorphous SiO₂/largely crystalline HfO₂ with an oxide layer of 75% In and 25% V", "family": "dipole layers between amorphous silica and largely crystalline hafnia", "design": {"dopant": "In", "codopant": "V", "share": 25}, "added_cations_1e14_per_cm2": {"In": 5.44, "V": 1.81}, "method": "Learned potentials made this structure. NEP89 quenched the two films, and PET-MAD relaxed them, and then, with every mass set to 25 u, melted the middle of the stack at 5000 K, held it at 3200 K for 4.5 ps, cooled it to 1400 K in 9 ps and then to 100 K, and relaxed it. r²SCAN at 500 eV (PAW, Γ point, dipole correction) then relaxed it for up to 12 steps, towards 0.12 eV/Å. Atoms tagged 0 stayed where the potentials put them, and those tagged 2 moved as one body. The undoped stacks' and crystalline oxides' values were calculated beforehand in the DFT code, with the same PAW files. A threshold shift is the vacuum step of a blank, which is the same stack with a layer of HfO₂, less this stack's.", "check_against_measurements": "This method missed its check: for six elements, differences between mean shifts were 0.32 V off, where 0.25 was allowed and predicting no change gives 0.44. That supports a large change's direction, and not its size. The other quantities are unchecked. No measured shift was compared for In. No measured shift was compared for V.", "limits": "There is no silicon channel, gate metal or fixed charge, and the layer was put at the interface by hand. The potentials have no explicit long-range electrostatics. PET-MAD's energies favour large dipoles more than r²SCAN's do, so it probably exaggerates differences between layers. The slab's free faces can set its gap. The melt's height is fixed by an assumed volume for each oxide, which the added thickness mostly repeats.", "note": "This is one small glass. Its step scatters from glass to glass by 0.6 to 1.2 V, depending on the layer, so only the mean of many is a prediction. A state's shares are as the DFT code divides it among the atoms, and another division would give other shares.", "zero_of_the_shifts": "The blank only adds HfO₂ to HfO₂, which should shift nothing, yet its vacuum step lies 0.26 ± 0.05 V from that of the stack with no layer, for an unknown cause. So the zero of these shifts is unsure by about that much, and those from the blank were mostly more negative than the measured ones. This layer's mean shift is negative from the blank and positive from the stack with no layer, so the calculation doesn't show which way it moves a threshold.", "threshold_shift_of_all_cells_V": {"mean": -0.093, "standard_error": 0.066, "cells": 123, "mean_from_the_stack_with_no_layer": 0.174}, "r2SCAN": {"vacuum_step_hafnia_less_silica_eV": -1.344, "slab_gap_eV": 2.803, "highest_filled_state_shares": {"O": 0.95, "Si": 0.0, "Hf": 0.04, "V": 0.0, "In": 0.0}, "lowest_empty_state_shares": {"O": 0.28, "Si": 0.0, "Hf": 0.04, "V": 0.64, "In": 0.04}, "threshold_shift_V": 0.376, "largest_force_left_eV_per_angstrom": 0.096, "dopants": {"In": {"effective_coordination_number": 4.49, "oxygen_bond_angstrom": 2.112, "share_of_its_oxygens_on_Si": 0.22, "share_of_its_oxygens_on_Hf": 0.61}, "V": {"effective_coordination_number": 3.93, "oxygen_bond_angstrom": 1.743, "share_of_its_oxygens_on_Si": 0.0, "share_of_its_oxygens_on_Hf": 0.67}}, "Si_O_Si_bridges": 46, "oxygens_on_one_Si": 4, "O_O_bonds": 0}, "structure_from_the_learned_potentials": {"cell_angstrom": [10.5, 10.5, 30.0], "elements": "O O O Si O O Si O O Si Si Si O O Si Si O Si O Si O Si Si Si O O Si O Si O O O Si Si O O Si O O Si O O Si O O O O O O O O O O Si O Si Si O O Si O O O O O O O O Si O O O O Hf Hf O O O O O O O O Hf Hf O O Hf O O O Hf O O O O Hf Hf O O O O Hf O Hf O O O Hf O Hf Hf O O O O O Hf Hf Hf O O O Hf Hf O O Hf O Hf O O O Hf O Hf O O O O Hf O Hf O V In In O V O O O O O O O In In O In O O O O In O", "tags": "0110111100111100010000100000110111010111101111010000110011100111100010102121122122212112121111111122221112222122121112211221221112222211211222111111111111111111111111", "positions_angstrom": [[9.99, 1.163, 5.691], [6.755, 0.949, 11.263], [7.496, 2.203, 20.799], [6.334, 0.602, 7.481], [10.453, 8.334, 9.604], [7.5, 5.571, 12.6], [7.91, 4.056, 12.199], [0.489, 9.358, 11.881], [8.33, 4.993, 8.183], [7.31, 4.896, 9.448], [10.46, 1.64, 9.544], [4.104, 8.772, 10.055], [8.592, 9.68, 10.88], [0.573, 2.609, 10.656], [10.016, 8.405, 8.072], [2.273, 7.023, 7.301], [2.165, 5.665, 6.403], [7.74, 6.838, 11.625], [5.89, 4.426, 8.767], [10.462, 2.546, 6.48], [2.137, 4.033, 8.472], [7.879, 7.685, 6.258], [3.056, 4.774, 12.494], [8.198, 4.75, 6.567], [9.816, 9.944, 7.571], [5.176, 10.099, 6.929], [4.969, 8.501, 7.151], [7.59, 0.715, 6.462], [5.328, 2.815, 13.383], [7.36, 6.37, 10.121], [8.616, 7.689, 7.695], [4.368, 4.128, 13.239], [0.45, 3.922, 11.556], [9.392, 9.032, 12.155], [2.608, 6.528, 8.826], [7.648, 3.838, 10.605], [9.007, 10.452, 6.246], [1.675, 3.857, 12.642], [3.29, 4.98, 10.882], [7.808, 0.388, 10.195], [5.443, 7.761, 14.167], [3.49, 7.952, 6.706], [5.293, 8.292, 12.659], [9.213, 7.415, 11.934], [8.889, 1.507, 9.853], [4.619, 1.853, 12.258], [8.546, 9.016, 5.494], [9.534, 3.934, 12.352], [6.987, 0.029, 8.846], [0.841, 7.789, 7.35], [8.214, 6.169, 5.724], [1.482, 3.083, 6.119], [4.319, 7.879, 11.421], [5.261, 0.517, 11.654], [6.249, 7.796, 6.413], [5.566, 3.624, 7.368], [2.203, 5.176, 9.663], [6.771, 8.054, 12.023], [0.848, 0.313, 9.679], [2.477, 4.132, 6.887], [10.492, 2.224, 8.063], [6.904, 3.126, 13.038], [4.561, 10.315, 10.375], [2.493, 8.886, 9.946], [2.769, 6.043, 13.448], [5.664, 2.043, 7.681], [4.088, 3.887, 6.74], [4.992, 8.235, 8.74], [0.998, 9.352, 10.329], [6.736, 4.058, 6.32], [0.776, 5.152, 10.497], [9.41, 3.754, 6.137], [3.499, 0.414, 22.492], [6.335, 2.191, 19.046], [2.086, 5.67, 22.977], [7.45, 0.305, 18.899], [2.442, 9.096, 20.834], [8.707, 2.172, 24.457], [8.709, 9.168, 24.458], [5.264, 7.4, 18.571], [0.971, 0.421, 22.692], [6.222, 3.922, 22.692], [0.649, 9.172, 24.504], [3.83, 7.377, 20.328], [10.003, 0.42, 24.084], [7.507, 2.246, 17.247], [10.03, 9.334, 20.373], [2.087, 9.17, 22.977], [4.807, 5.479, 20.082], [8.708, 5.672, 24.459], [4.808, 3.537, 18.177], [8.723, 4.073, 20.395], [2.241, 2.159, 20.85], [2.137, 0.462, 18.885], [4.85, 9.39, 19.995], [5.237, 9.919, 12.858], [0.627, 5.453, 18.58], [5.687, 5.413, 18.124], [8.75, 7.415, 22.5], [3.457, 9.168, 24.45], [8.751, 0.416, 22.501], [0.649, 2.171, 24.505], [8.676, 0.263, 20.507], [4.993, 0.83, 18.101], [0.929, 2.151, 19.113], [6.223, 0.423, 22.692], [3.498, 3.918, 22.494], [0.97, 3.92, 22.689], [4.75, 7.42, 24.079], [7.095, 9.858, 16.426], [7.339, 9.172, 22.985], [2.085, 2.172, 22.977], [7.594, 9.036, 20.948], [5.897, 2.171, 24.505], [9.348, 5.882, 17.489], [1.186, 5.091, 16.636], [7.653, 5.79, 20.884], [4.75, 0.42, 24.077], [10.003, 3.92, 24.083], [8.365, 4.071, 16.934], [4.757, 2.174, 20.419], [0.972, 7.42, 22.691], [6.224, 7.422, 22.694], [3.514, 3.941, 20.349], [4.75, 3.92, 24.078], [5.897, 5.67, 24.506], [10.088, 5.558, 20.421], [5.977, 9.365, 18.197], [2.025, 3.873, 18.942], [7.337, 2.172, 22.984], [3.456, 2.169, 24.448], [3.458, 5.672, 24.449], [0.65, 5.669, 24.504], [10.003, 7.42, 24.083], [6.816, 5.162, 16.537], [8.922, 7.432, 20.413], [3.5, 7.416, 22.492], [2.436, 5.771, 20.808], [7.244, 4.129, 18.954], [8.748, 3.919, 22.501], [7.338, 5.671, 22.986], [5.897, 9.173, 24.505], [3.602, 0.439, 20.346], [9.374, 3.412, 15.398], [9.088, 7.683, 17.331], [8.733, 0.552, 16.988], [7.194, 8.803, 14.632], [4.479, 9.073, 16.8], [3.58, 7.646, 17.049], [5.377, 2.146, 14.832], [2.389, 7.662, 15.96], [2.645, 7.59, 18.619], [7.845, 7.921, 18.55], [8.455, 7.577, 15.818], [0.002, 7.404, 18.846], [9.968, 1.858, 20.341], [4.387, 2.167, 16.558], [2.773, 5.336, 15.333], [8.807, 9.529, 13.573], [0.747, 3.067, 15.927], [2.753, 3.091, 15.671], [9.95, 9.289, 17.337], [4.19, 5.953, 16.747], [9.915, 3.745, 18.587], [1.112, 9.144, 19.034], [0.146, 1.515, 17.285]]}, "structure_after_r2SCAN": {"cell_angstrom": [10.5, 10.5, 30.0], "elements": "O O O Si O O Si O O Si Si Si O O Si Si O Si O Si O Si Si Si O O Si O Si O O O Si Si O O Si O O Si O O Si O O O O O O O O O O Si O Si Si O O Si O O O O O O O O Si O O O O Hf Hf O O O O O O O O Hf Hf O O Hf O O O Hf O O O O Hf Hf O O O O Hf O Hf O O O Hf O Hf Hf O O O O O Hf Hf Hf O O O Hf Hf O O Hf O Hf O O O Hf O Hf O O O O Hf O Hf O V In In O V O O O O O O O In In O In O O O O In O", "tags": "0110111100111100010000100000110111010111101111010000110011100111100010102121122122212112121111111122221112222122121112211221221112222211211222111111111111111111111111", "positions_angstrom": [[9.99, 1.163, 5.691], [6.827, 1.046, 11.161], [7.684, 2.832, 20.46], [6.334, 0.602, 7.481], [10.477, 8.328, 9.598], [7.839, 5.386, 12.639], [8.065, 3.875, 12.136], [0.442, 9.491, 11.788], [8.33, 4.993, 8.183], [7.31, 4.896, 9.448], [10.621, 1.567, 9.509], [4.161, 8.765, 10.083], [8.425, 9.496, 10.787], [0.854, 2.499, 10.591], [10.016, 8.405, 8.072], [2.273, 7.023, 7.301], [2.165, 5.665, 6.403], [7.865, 6.719, 11.75], [5.89, 4.426, 8.767], [10.462, 2.546, 6.48], [2.137, 4.033, 8.472], [7.879, 7.685, 6.258], [3.179, 4.784, 12.399], [8.198, 4.75, 6.567], [9.816, 9.944, 7.571], [5.176, 10.099, 6.929], [4.969, 8.501, 7.151], [7.59, 0.715, 6.462], [5.409, 2.84, 13.315], [7.38, 6.322, 10.238], [8.616, 7.689, 7.695], [4.551, 4.195, 13.035], [0.594, 3.79, 11.503], [9.367, 9.084, 12.074], [2.608, 6.528, 8.826], [7.718, 3.783, 10.542], [9.007, 10.452, 6.246], [1.788, 3.871, 12.636], [3.349, 4.925, 10.781], [7.863, 0.35, 10.159], [5.272, 8.018, 14.34], [3.49, 7.952, 6.706], [5.326, 8.252, 12.752], [9.285, 7.448, 11.993], [9.095, 1.345, 9.965], [4.676, 1.806, 12.269], [8.546, 9.016, 5.494], [9.669, 3.593, 12.235], [6.987, 0.029, 8.846], [0.841, 7.789, 7.35], [8.214, 6.169, 5.724], [1.482, 3.083, 6.119], [4.459, 7.893, 11.436], [5.378, 0.535, 11.606], [6.249, 7.796, 6.413], [5.566, 3.624, 7.368], [2.217, 5.166, 9.638], [6.82, 7.753, 12.385], [1.03, 0.245, 9.502], [2.477, 4.132, 6.887], [10.492, 2.224, 8.063], [7.008, 3.002, 12.981], [4.598, 10.312, 10.391], [2.548, 8.804, 10.046], [2.917, 6.165, 13.177], [5.664, 2.043, 7.681], [4.088, 3.887, 6.74], [4.992, 8.235, 8.74], [1.052, 9.339, 10.286], [6.736, 4.058, 6.32], [0.804, 5.081, 10.492], [9.41, 3.754, 6.137], [3.617, 1.038, 22.141], [6.472, 2.798, 18.771], [2.204, 6.295, 22.626], [7.554, 0.919, 18.602], [2.536, 9.744, 20.471], [8.825, 2.796, 24.106], [8.827, 9.792, 24.107], [5.421, 7.998, 18.178], [1.089, 1.045, 22.341], [6.34, 4.546, 22.341], [0.767, 9.796, 24.153], [3.942, 7.994, 19.981], [10.121, 1.044, 23.733], [7.634, 2.846, 16.966], [10.166, 9.899, 20.034], [2.205, 9.795, 22.626], [4.912, 6.111, 19.764], [8.826, 6.296, 24.108], [4.888, 4.097, 17.928], [8.812, 4.739, 20.061], [2.381, 2.766, 20.473], [2.294, 1.099, 18.468], [4.968, 9.931, 19.752], [5.554, 9.906, 12.774], [0.748, 6.046, 18.295], [5.785, 5.995, 17.804], [8.868, 8.039, 22.149], [3.575, 9.793, 24.099], [8.869, 1.04, 22.15], [0.767, 2.796, 24.154], [8.828, 0.848, 20.165], [5.049, 1.392, 18.0], [1.054, 2.76, 18.716], [6.341, 1.047, 22.341], [3.616, 4.542, 22.143], [1.088, 4.545, 22.338], [4.868, 8.045, 23.728], [7.168, 10.415, 16.181], [7.457, 9.796, 22.634], [2.203, 2.796, 22.626], [7.712, 9.644, 20.603], [6.015, 2.795, 24.154], [9.375, 6.468, 17.327], [1.148, 5.66, 16.318], [7.748, 6.428, 20.524], [4.868, 1.044, 23.726], [10.121, 4.544, 23.732], [8.467, 4.68, 16.622], [4.921, 2.804, 20.188], [1.09, 8.044, 22.34], [6.342, 8.046, 22.343], [3.65, 4.536, 19.993], [4.868, 4.545, 23.727], [6.015, 6.295, 24.155], [10.199, 6.208, 20.117], [6.106, 9.95, 17.956], [2.157, 4.488, 18.59], [7.455, 2.796, 22.633], [3.574, 2.793, 24.097], [3.576, 6.296, 24.098], [0.768, 6.294, 24.153], [10.121, 8.044, 23.732], [6.888, 5.714, 16.208], [9.06, 8.055, 20.073], [3.618, 8.041, 22.142], [2.524, 6.396, 20.433], [7.328, 4.733, 18.641], [8.866, 4.543, 22.15], [7.456, 6.296, 22.635], [6.015, 9.797, 24.154], [3.757, 1.062, 19.973], [9.411, 4.028, 15.047], [9.215, 8.274, 17.041], [8.828, 1.145, 16.643], [7.124, 9.245, 14.486], [4.564, 9.759, 16.563], [3.756, 8.264, 16.676], [5.359, 2.276, 14.803], [2.562, 8.212, 15.567], [2.813, 8.267, 18.236], [7.98, 8.576, 18.243], [8.553, 8.074, 15.553], [0.174, 8.017, 18.456], [10.177, 2.318, 19.964], [4.289, 2.633, 16.442], [2.813, 5.925, 15.154], [8.784, 9.78, 13.39], [0.798, 3.636, 15.468], [2.814, 3.661, 15.458], [10.054, 9.905, 17.008], [4.206, 6.469, 16.573], [10.026, 4.33, 18.335], [1.249, 9.783, 18.656], [0.235, 2.143, 16.897]]}, "run_times": ["melt and quench of 2 cells with the learned potential PET-MAD, 64 runs (166 atoms): 2,128 to 5,548 s each on 4 vCPUs (AMD EPYC, Intel Xeon).", "r²SCAN relaxation, 127 runs (166 atoms): 118 to 1,987 s each on 16 vCPUs (AMD EPYC, Intel Xeon).", "HSE06 single point, 4 runs (166 atoms): 522 to 996 s each on 16 vCPUs (AMD EPYC, Intel Xeon)."]}